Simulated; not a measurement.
{"material": "amorphous Nb₀.₈Ta₀.₂O₂.₁₄N₀.₂₄ on Si", "family": "amorphous insulators on silicon, germanium and other cubic channels", "design": {"channel": "Si", "host": "Nb", "guest": "Ta", "share": 0.2, "nitrogen": 0.1}, "what": "one cell of amorphous Nb₀.₈Ta₀.₂O₂.₁₄N₀.₂₄", "formula": "Nb24Ta6N8O63", "method": "Quenched from the melt with the learned potential PET-MAD, which also gave the vibrations, and relaxed with its cell in r²SCAN (our DFT code). The gap with vibrations is from one snapshot, so its difference from the gap at rest is noisy. A gap is at Γ. It passes over one filled level for every 20 anions, and up to as many empty ones that are spread over fewer than ten atoms. The optical permittivity is from r²SCAN in VASP.", "check_against_measurements": {"summary": "This method failed its check, against internal photoemission from one group on 12 channels and photoemission from seven groups on silicon. Between channels, a change in the insulator's conduction edge over the channel's valence edge was 0.68 eV off (root mean square), where 0.5 was allowed and predicting no change gives 0.70. A change of insulator was 0.69 eV off for electrons, against 0.64, and 0.87 for holes, against 0.92. Without silica, both were about twice as far off as predicting no change. Against internal photoemission, the conduction edges of insulators other than silica lay 0.5 eV too low on silicon, on average, and 0.5 eV too high on germanium. Barriers for holes were 0.7 eV too high on average, and Al₂O₃'s and HfO₂'s on silicon 0.9 to 2.3 eV too high. Nine of the alloy channels weren't compared, SiGe among them. The channel's gap, which the barrier for electrons subtracts, is unchecked, as are the density, the permittivity and the bonds.", "properties": {}}, "caveats": ["By our own rule, a cell is partly crystallised if its cations' strongest Bragg peak is over half a perfect crystal's. Glassy ones have 0.15 to 0.4 of it, and some lie between.", "The hybrid's gaps of these glasses can miss those of real films by about 2 eV either way. Silica's is 9.9 eV against a measured 8.9 (Afanas'ev and Stesmans, 2000)."], "quench_ps": 13.8, "partly_crystallised": false, "gap_ev": {"r2scan": 2.994, "hse06": 3.89, "dielectric_dependent_pbe0": 4.503, "dielectric_dependent_pbe0_with_vibrations": 4.259}, "cations": {"Nb": {"anions_around": 5.292, "median_bond_angstrom": 1.944}, "Ta": {"anions_around": 5.167, "median_bond_angstrom": 1.955}}, "largest_force_left_ev_angstrom": 0.052, "structure_from_learned_potential": {"lattice_angstrom": [[11.957, 0.0, 0.0], [0.0, 11.957, 0.0], [0.0, 0.0, 11.957]], "sites_fractional": [["Nb", 0.7121, 0.0975, 0.9474], ["Ta", 0.0253, 0.1981, 0.9218], ["Nb", 0.4696, 0.2931, 0.8566], ["O", 0.1254, 0.6922, 0.0842], ["Ta", 0.7061, 0.2566, 0.2029], ["O", 0.135, 0.8917, 0.4821], ["O", 0.5534, 0.702, 0.3524], ["Nb", 0.8376, 0.6871, 0.6114], ["O", 0.0141, 0.356, 0.3729], ["O", 0.8586, 0.7944, 0.9901], ["O", 0.7239, 0.2441, 0.6885], ["Nb", 0.5514, 0.9967, 0.1789], ["O", 0.6309, 0.7588, 0.0146], ["O", 0.9543, 0.6772, 0.7191], ["N", 0.5169, 0.5744, 0.0765], ["Nb", 0.2906, 0.0753, 0.0099], ["O", 0.0603, 0.1717, 0.2558], ["Nb", 0.2635, 0.848, 0.5589], ["Nb", 0.0261, 0.7701, 0.4354], ["Nb", 0.8308, 0.9402, 0.4337], ["O", 0.5213, 0.0471, 0.5873], ["O", 0.372, 0.8169, 0.4584], ["O", 0.914, 0.5793, 0.0659], ["O", 0.9263, 0.828, 0.3365], ["O", 0.5814, 0.843, 0.5484], ["O", 0.0813, 0.4521, 0.1692], ["O", 0.348, 0.1945, 0.9478], ["O", 0.7493, 0.6948, 0.4693], ["Nb", 0.6989, 0.4127, 0.6996], ["O", 0.142, 0.7199, 0.3242], ["O", 0.8862, 0.1447, 0.8702], ["Ta", 0.4242, 0.0915, 0.4638], ["Nb", 0.2038, 0.7853, 0.1937], ["O", 0.8224, 0.5152, 0.3577], ["O", 0.2758, 0.1214, 0.4003], ["N", 0.7317, 0.2835, 0.3806], ["Nb", 0.9756, 0.3601, 0.7016], ["Nb", 0.6027, 0.4667, 0.9961], ["O", 0.2594, 0.1485, 0.152], ["Nb", 0.4144, 0.0144, 0.7164], ["O", 0.6517, 0.9925, 0.0417], ["N", 0.0844, 0.3088, 0.8238], ["Nb", 0.8646, 0.3799, 0.4118], ["O", 0.8741, 0.394, 0.5659], ["O", 0.7517, 0.564, 0.6642], ["O", 0.4707, 0.2408, 0.4583], ["O", 0.8542, 0.3975, 0.7836], ["O", 0.5992, 0.4946, 0.3639], ["Nb", 0.203, 0.4351, 0.8438], ["O", 0.6891, 0.9068, 0.3619], ["O", 0.4729, 0.3588, 0.9954], ["N", 0.7657, 0.0205, 0.5775], ["O", 0.3178, 0.0114, 0.5779], ["O", 0.1721, 0.7156, 0.6043], ["Ta", 0.1096, 0.6438, 0.7335], ["O", 0.1485, 0.7663, 0.8338], ["O", 0.132, 0.0907, 0.956], ["Nb", 0.542, 0.8494, 0.4025], ["Nb", 0.0634, 0.5568, 0.0423], ["O", 0.9578, 0.2041, 0.6588], ["O", 0.2497, 0.5724, 0.7796], ["O", 0.2381, 0.8918, 0.02], ["O", 0.4297, 0.0261, 0.0905], ["N", 0.5918, 0.4046, 0.8175], ["O", 0.56, 0.301, 0.2551], ["O", 0.3504, 0.747, 0.1769], ["O", 0.3295, 0.9935, 0.8632], ["Nb", 0.6671, 0.9266, 0.6752], ["O", 0.8944, 0.0584, 0.3823], ["Nb", 0.2817, 0.8329, 0.8832], ["Nb", 0.19, 0.084, 0.2744], ["O", 0.3969, 0.7443, 0.9394], ["Nb", 0.4913, 0.7246, 0.0721], ["N", 0.4802, 0.0025, 0.3453], ["Nb", 0.8166, 0.1237, 0.6918], ["O", 0.7696, 0.1885, 0.0651], ["O", 0.5461, 0.8439, 0.1937], ["O", 0.7421, 0.674, 0.204], ["Ta", 0.7787, 0.6845, 0.0415], ["O", 0.6176, 0.3949, 0.5683], ["O", 0.9631, 0.6438, 0.5009], ["Ta", 0.6939, 0.6222, 0.3434], ["O", 0.7174, 0.5662, 0.945], ["O", 0.0054, 0.2722, 0.0542], ["O", 0.3381, 0.3646, 0.7997], ["N", 0.7343, 0.0227, 0.7938], ["O", 0.5927, 0.1809, 0.9079], ["O", 0.8609, 0.3261, 0.225], ["O", 0.0613, 0.5548, 0.8834], ["Nb", 0.5873, 0.3432, 0.4086], ["O", 0.6568, 0.1081, 0.2287], ["O", 0.682, 0.3869, 0.1011], ["Nb", 0.0145, 0.3175, 0.2124], ["O", 0.3207, 0.8535, 0.7141], ["O", 0.0804, 0.4803, 0.6798], ["N", 0.1769, 0.9359, 0.2375], ["O", 0.751, 0.7967, 0.692], ["O", 0.2064, 0.4516, 0.993], ["O", 0.5317, 0.9268, 0.7685], ["O", 0.4322, 0.1627, 0.7531], ["O", 0.9167, 0.8457, 0.5449]]}, "structure_after_r2scan": {"lattice_angstrom": [[11.616, -0.406, 0.281], [-0.406, 12.51, -0.128], [0.281, -0.128, 11.666]], "sites_fractional": [["Nb", 0.7152, 0.1102, 0.9437], ["Ta", 0.0325, 0.2085, 0.9136], ["Nb", 0.4689, 0.2854, 0.8776], ["O", 0.1363, 0.6825, 0.0719], ["Ta", 0.6992, 0.2715, 0.1994], ["O", 0.1293, 0.8649, 0.4964], ["O", 0.5544, 0.7167, 0.3465], ["Nb", 0.8324, 0.6851, 0.6204], ["O", 0.0099, 0.3914, 0.375], ["O", 0.8974, 0.7769, 0.0088], ["O", 0.7156, 0.2413, 0.6863], ["Nb", 0.5357, 0.0072, 0.1728], ["O", 0.6548, 0.758, 0.024], ["O", 0.9635, 0.6825, 0.7154], ["N", 0.5179, 0.5805, 0.0725], ["Nb", 0.2665, 0.0688, 0.0083], ["O", 0.1114, 0.2212, 0.2791], ["Nb", 0.267, 0.8357, 0.5654], ["Nb", 0.0283, 0.764, 0.4121], ["Nb", 0.8545, 0.9398, 0.4288], ["O", 0.5093, 0.0723, 0.5816], ["O", 0.3808, 0.8193, 0.4578], ["O", 0.9172, 0.567, 0.0733], ["O", 0.9239, 0.825, 0.3243], ["O", 0.5932, 0.8706, 0.5425], ["O", 0.0961, 0.4579, 0.1658], ["O", 0.3362, 0.1968, 0.9796], ["O", 0.7292, 0.6848, 0.4876], ["Nb", 0.6995, 0.4044, 0.6954], ["O", 0.1281, 0.6983, 0.3049], ["O", 0.8862, 0.1654, 0.8611], ["Ta", 0.4055, 0.0886, 0.4604], ["Nb", 0.2063, 0.7873, 0.182], ["O", 0.8043, 0.5188, 0.3612], ["O", 0.254, 0.0908, 0.3945], ["N", 0.7075, 0.2953, 0.3782], ["Nb", 0.9753, 0.3653, 0.6945], ["Nb", 0.6081, 0.4698, 0.9985], ["O", 0.1692, 0.0808, 0.1393], ["Nb", 0.4172, 0.0196, 0.7141], ["O", 0.6435, 0.0039, 0.0333], ["N", 0.0906, 0.3214, 0.8117], ["Nb", 0.8512, 0.3919, 0.4058], ["O", 0.8545, 0.3878, 0.5658], ["O", 0.7564, 0.5575, 0.671], ["O", 0.4416, 0.2372, 0.4504], ["O", 0.8538, 0.3967, 0.7869], ["O", 0.5658, 0.5011, 0.3802], ["Nb", 0.2226, 0.4344, 0.8387], ["O", 0.7136, 0.9193, 0.3562], ["O", 0.4753, 0.3577, 0.0156], ["N", 0.7799, 0.0243, 0.5674], ["O", 0.3069, 0.0034, 0.5844], ["O", 0.1948, 0.6994, 0.6055], ["Ta", 0.1109, 0.6261, 0.7304], ["O", 0.1693, 0.7395, 0.8381], ["O", 0.129, 0.0966, 0.9138], ["Nb", 0.5513, 0.8631, 0.3907], ["Nb", 0.0708, 0.5501, 0.0408], ["O", 0.9604, 0.2167, 0.6389], ["O", 0.259, 0.5535, 0.7501], ["O", 0.2265, 0.8797, 0.0305], ["O", 0.4023, 0.0284, 0.103], ["N", 0.5956, 0.4002, 0.8292], ["O", 0.5453, 0.3172, 0.2485], ["O", 0.3563, 0.7568, 0.182], ["O", 0.327, 0.9848, 0.8727], ["Nb", 0.6856, 0.9213, 0.6776], ["O", 0.975, 0.0369, 0.371], ["Nb", 0.2916, 0.8264, 0.8895], ["Nb", 0.1328, 0.0539, 0.2994], ["O", 0.4145, 0.7579, 0.9441], ["Nb", 0.5055, 0.7258, 0.0771], ["N", 0.4818, 0.0017, 0.3481], ["Nb", 0.8177, 0.1352, 0.6809], ["O", 0.7743, 0.1979, 0.0636], ["O", 0.553, 0.8616, 0.1965], ["O", 0.7464, 0.667, 0.2154], ["Ta", 0.7961, 0.6764, 0.0533], ["O", 0.6053, 0.3903, 0.573], ["O", 0.953, 0.653, 0.495], ["Ta", 0.675, 0.6195, 0.3557], ["O", 0.7279, 0.5701, 0.9453], ["O", 0.0256, 0.2677, 0.0586], ["O", 0.3515, 0.3548, 0.8042], ["N", 0.7478, 0.0278, 0.7897], ["O", 0.594, 0.1858, 0.9112], ["O", 0.8674, 0.309, 0.2374], ["O", 0.066, 0.5402, 0.8741], ["Nb", 0.5588, 0.3486, 0.4059], ["O", 0.6284, 0.131, 0.2181], ["O", 0.6939, 0.3969, 0.1003], ["Nb", 0.034, 0.3252, 0.2216], ["O", 0.3302, 0.8543, 0.7178], ["O", 0.0643, 0.4884, 0.6485], ["N", 0.1606, 0.9107, 0.2656], ["O", 0.7475, 0.7908, 0.7075], ["O", 0.2277, 0.4711, 0.9873], ["O", 0.5397, 0.9407, 0.7585], ["O", 0.4225, 0.156, 0.7728], ["O", 0.8986, 0.8449, 0.538]]}, "run_times": ["r²SCAN and HSE06 on the channel's crystal in our DFT code (8 atoms): 26 s on 16 vCPUs (Intel Xeon).", "melt, quench and vibrations of the glass with PET-MAD, 6 runs (101 atoms): 965 to 2,262 s each on 4 vCPUs (AMD EPYC, Intel Xeon).", "r²SCAN relaxation of the glass in our DFT code, 6 runs (101 atoms): 347 to 803 s each on 16 vCPUs (AMD EPYC, Intel Xeon).", "levels of the glass in our DFT code, once with HSE06 and twice with dielectric-dependent PBE0, 6 runs (101 atoms): 312 to 714 s each on 16 vCPUs (AMD EPYC, Intel Xeon).", "melt and quench of the insulator on the channel with PET-MAD, 10 runs (218 atoms): 472 to 1,158 s each on 16 vCPUs (AMD EPYC, Intel Xeon).", "r²SCAN relaxation of the stack in our DFT code, 10 runs (218 atoms): 178 to 556 s each on 16 vCPUs (AMD EPYC, Intel Xeon)."]}